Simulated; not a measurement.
{"formula": "KNbSi2O7", "space_group": "P4bm", "property": "electronic permittivity and Born charges", "method": {"name": "HSE06 perturbation theory, with the ions held, on the structure from r²SCAN", "program": "dft", "known_error": "In our tests of HSE06 on 19 crystals without moments, the electronic permittivity was typically 2% from the measured one, and at worst 35% too low."}, "notes": ["The indices and the reflectance, at normal incidence, hold well below the gap and above the vibrations, and the polarisability is by Clausius and Mossotti's relation. A single permittivity is a mean over directions, and the single index and the reflectance follow from the mean electronic permittivity. The principal indices are listed lowest first, and the birefringence is their spread.", "Tensors have x along a and y in the plane of a and b, and a Born tensor is that of the atom at its site's listed position, with a row for each direction of the field. An element's sites are numbered in the structure's order.", "The structure's stability wasn't tested in HSE06.", "The remaining notes are on the crystal's structure and ground state.", "In a wide-gap oxide of Ti, V, Nb, Ta, Mo or W, the gap in r²SCAN is typically 0 to 15% below the measured edge of absorption, by our tests."], "caution": "Some of these results are doubtful; see the notes after them.", "values": {"electronic_permittivity": 2.89, "refractive_index": 1.7, "principal_refractive_indices": [1.694, 1.694, 1.708], "birefringence": 0.014, "reflectance_below_the_gap": 0.067, "electronic_polarisability_Å3_per_formula_unit": 14.4, "electronic_permittivity_tensor": [[2.87, 0, 0], [0, 2.87, 0], [0, 0, 2.92]], "born_charges_e": [{"site": "K", "mean": 1.21, "tensor": [[1.17, -0.16, 0], [-0.16, 1.17, 0], [0.02, 0.02, 1.28]]}, {"site": "Nb1", "mean": 6.31, "tensor": [[6.23, 0.14, 0], [-0.14, 6.23, 0], [0, 0, 6.46]]}, {"site": "Nb2", "mean": 6.12, "tensor": [[5.95, 0.13, 0], [-0.13, 5.95, 0], [0, 0, 6.46]]}, {"site": "Si1", "mean": 3.81, "tensor": [[4.0, -0.35, 0.1], [-0.35, 4.0, 0.1], [0.19, 0.19, 3.41]]}, {"site": "Si2", "mean": 3.66, "tensor": [[3.93, -0.33, -0.09], [-0.33, 3.93, -0.09], [-0.12, -0.12, 3.12]]}, {"site": "O1", "mean": -2.35, "tensor": [[-1.02, -0.02, 0], [0.02, -1.02, 0], [0, 0, -5.02]]}, {"site": "O2", "mean": -2.1, "tensor": [[-0.83, -0.02, 0], [0.02, -0.83, 0], [0, 0, -4.65]]}, {"site": "O3", "mean": -1.96, "tensor": [[-2.28, -0.86, 0], [-0.86, -2.28, 0], [0, 0, -1.31]]}, {"site": "O4", "mean": -1.95, "tensor": [[-2.28, -0.86, 0], [-0.86, -2.28, 0], [0, 0, -1.27]]}, {"site": "O5", "mean": -1.85, "tensor": [[-1.24, 0.06, 0], [0.06, -1.24, 0], [0.01, 0.01, -3.08]]}, {"site": "O6", "mean": -2.23, "tensor": [[-1.63, -1.07, -0.14], [-0.92, -3.81, -0.46], [-0.14, -0.57, -1.26]]}, {"site": "O7", "mean": -2.19, "tensor": [[-1.62, -1.0, -0.03], [-0.86, -3.69, 0.03], [-0.01, 0.1, -1.27]]}]}, "structure": {"cell": {"a": 8.78, "c": 8.119}, "sites": [["K", "4c", 0.1787, 0.6787, 0], ["Nb", "2a", 0, 0, 0.2254], ["Nb", "2a", 0, 0, 0.7291], ["Si", "4c", 0.3765, 0.8765, 0.3087], ["Si", "4c", 0.3763, 0.8763, 0.7025], ["O", "2a", 0, 0, 0.0058], ["O", "2a", 0, 0, 0.5096], ["O", "2b", 0.5, 0, 0.2362], ["O", "2b", 0.5, 0, 0.7749], ["O", "4c", 0.3814, 0.8814, 0.5056], ["O", "8d", 0.0767, 0.212, 0.2392], ["O", "8d", 0.0762, 0.2114, 0.7715]], "relaxed_in": "r²SCAN", "starting_structure": "a measured one from the Crystallography Open Database"}, "ground_state": {"method": "r²SCAN", "program": "dft", "energy_above_hull_meV_per_atom": 0, "magnetic_order": "none"}, "notes_on_the_results": {"notes": ["Those differ slightly, which adds to the error of any difference between the runs, and can by itself fail a check.", "The field's k-mesh was a little too coarse. So HSE06's response is corrected by two thirds of the change that r²SCAN shows from that mesh to a converged one, since HSE06's electronic permittivity changed by about that share in our tests. Uncorrected, the mean electronic permittivity is 2.87."]}, "run_times": {"this_property": ["HSE06 single point (44 atoms, 4 k-points): 29 s on 16 vCPUs (Intel Xeon).", "HSE06 DFPT permittivity and Born charges with their ground state (44 atoms, 4 k-points): 11 min on 16 vCPUs (Intel Xeon).", "r²SCAN DFPT permittivity and Born charges with their ground state (44 atoms, 4 k-points): 99 s on 16 vCPUs (Intel Xeon).", "r²SCAN DFPT permittivity and Born charges with their ground state (44 atoms, 3×3×3 k-mesh, further k-points of its own for the field's response): 63 s on 16 vCPUs (Intel Xeon).", "Together these used 3.7 vCPU-hours."]}}